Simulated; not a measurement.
{"formula": "NaPuVCl6", "space_group": "P-31c", "property": "magnetic ordering temperature, exchange couplings and magnons", "method": {"name": "r²SCAN+U (U = 1 eV on Pu and 1 eV on V) fit to collinear orders' energies, with a classical Monte Carlo", "program": "The DFT code and UppASD 6.0.2", "known_error": "On oxides and fluorides with a U it was mostly too low, and came within a quarter of the measured ordering temperature for 7 of 9 in our first test but only 1 of 11 in a second, where it gave 0.1 to 2 times the measured one, and it was far too high for a ferromagnetic iodide."}, "notes": ["The couplings are from the energies of collinear orders, with the relaxed crystal held. 12 runs were made, in cells of up to 36 atoms. The k-meshes have 12 to 32 points. The order's distortion, which is averaged out of the structure, is left out of these runs too. It lowers the calculated order, so the model can understate that order's stability and its ordering temperature.", "The Curie–Weiss temperature is much rougher than an ordering temperature, and can have the wrong sign where couplings compete.", "With a U the couplings and magnons may still be too strong. Classical spins order too low, which can hide that in the temperature.", "The remaining notes are on the crystal's structure and ground state.", "In our tests on five chlorides and bromides, the gap in r²SCAN with a U was up to 1.5 eV too narrow.", "r²SCAN+U can choose the wrong magnetic order, or give one to a crystal that really has none."], "caution": "Some of these results are doubtful; see the notes after them.", "values": {"neel_temperature_K": null}, "structure": {"cell": {"a": 6.711, "c": 12.211}, "sites": [["Na", "2b", 0, 0, 0], ["Pu", "2c", "1/3", "2/3", 0.25], ["V", "2d", "2/3", "1/3", 0.25], ["Cl", "12i", 0.0266, 0.3632, 0.631]], "relaxed_in": "r²SCAN+U (U = 1 eV on Pu and 1 eV on V)", "starting_structure": "a calculated one from the Alexandria database"}, "ground_state": {"method": "r²SCAN+U", "program": "dft", "energy_above_hull_meV_per_atom": 23, "magnetic_order": "antiferromagnetic"}, "notes_on_the_results": {"notes": ["Because of the f moments of Pu, none of the figures below is given as a value.", "They are fitted to E = −Σ J e·e over pairs of unit vectors, so a positive J favours parallel spins. There are 7 couplings, out to 7.7 Å, which take in those of longer bonds. Of the couplings, 1 is too small to tell from none, and taken as none. The fit misses the energies by 0.01 meV per spin, where those energies span 6.4 meV per spin. The spins are Pu 5.0 and V 3.0 μB, by the orders' net moments. Spin–orbit coupling is left out, and the functional describes the f moments of Pu badly, so what follows may be far from the truth.", "The chief couplings in meV, each with the first atom's number of such neighbours and how their spins lie: Pu–V −2.39 (3 at 3.87 Å, 67% opposed), +0.02 (2 at 6.11 Å, parallel), +1.31 (3 at 7.75 Å, parallel); Pu–Pu −0.02 (6 at 6.71 Å, 67% opposed); V–V −0.03 (6 at 6.71 Å, 67% opposed), +0.03 (6 at 7.23 Å, 67% opposed).", "All of one atom's couplings add up to: Pu +6.38, V +6.35 meV. In such a sum each counts as positive where it favours this order. In the model, parallel spins lie 4.8 meV per spin above this order, with the structure held.", "In the model this order is stable against every small turn, so no spiral, canting or other order lies lower.", "In a classical Monte Carlo (UppASD) it orders at 8.2 K, against 25 K in mean field. In one direction its order has next to no stiffness, since its layers or chains are hardly coupled or since couplings cancel, and a lone layer or chain of such spins never quite orders. So the Monte Carlo's figure is only an estimate: the temperature at which the order spreads across the finite sample that was simulated, or across one of its layers. Whether and where the real crystal orders would depend on its anisotropy and on quantum fluctuations, which are left out. The Curie–Weiss temperature is −11 K for these classical spins.", "Magnons, by UppASD's linear spin-wave theory without anisotropy: their band is 6.8 meV wide, and long waves travel at 2.0 km/s in the fastest direction and 0.05 in the slowest.", "With the same couplings, quantum spins that all had one S would have mean-field and Curie–Weiss temperatures (S + 1)/S times as large as these classical ones. But the model's moments differ in size, and if the real spins do too, no such factor holds.", "The remaining notes are on the crystal's structure and ground state.", "The ground state's moments on plutonium are the spins alone, without the orbital moments that spin–orbit coupling brings. The real moments on plutonium, and their order, may be quite different, or they may vanish.", "An order of the f orbitals strains the crystal by up to 0.4% and shifts atoms by up to 0.01 Å, which is averaged out in the structure that is given.", "The ground state's band edges weren't searched for again with spin–orbit coupling, so its gap with that may be too wide."]}, "run_times": {"this_property": ["r²SCAN+U single point, 7 runs (36 atoms, 12 k-points, spin-polarised): 38 s to 3.1 min each on 16 vCPUs, summing to 9.3 min.", "r²SCAN+U single point, 5 runs (18 atoms, 32 k-points, spin-polarised): 2.6 to 4.0 min each on 4 vCPUs (Intel Xeon), summing to 17 min.", "UppASD, classical Heisenberg Monte Carlo temperature scan with the model's ground state and spin waves (8 spins and 68 couplings per cell, supercells of some thousands of spins): 29 s on 16 vCPUs (Intel Xeon).", "Together these used 3.7 vCPU-hours."]}}